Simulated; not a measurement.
{"film": "amorphous In–Ga–Zn oxide (In:Ga:Zn = 1:4:1)", "defect": "an oxygen vacancy", "series": "Oxygen vacancies in amorphous In–Ga–Zn oxide (In:Ga:Zn = 1:4:1), from site to site", "method": "Plane-wave PAW DFT in our DFT code, at the one k-point (¼, ¼, ¼) and at the film's own fixed lattice. r²SCAN found the structures, with the middle of a smooth cutoff at 330 eV in the searches and then at 540 eV. HSE06, DD-PBE0 and HISS are single points at those structures, at 510 eV. DD-PBE0 has 1/ε∞ = 0.294 of exact exchange, by the film's calculated ε∞, and HISS is a double range-separated hybrid. An even number of electrons was relaxed without spin, and then tested for a lower magnetic state in r²SCAN, but in the hybrids only at saddles with a narrow gap. \"HSE06, relaxed\" is no single point, but has each structure converged again in HSE06. At each charge DFT relaxed starting structures about the site, and for a full shell that stayed there a learned potential proposed more. The lowest form at the site was taken, which needn't be the lowest in the cell. Where hops were searched, it then settled, step by step, into any lower minimum that it reaches with its electrons kept, either over less than 0.2 eV or, if that minimum is no hop away, by a way no higher than its lowest hop. Values are for the settled form unless they say otherwise. A vacancy lies at that O site of the perfect film which is left over when all O are matched to those by the least movement, so it can move while trapped electrons stay on some of the same metals. An ionised one often settles at another site, and its main level then includes that move. Annealing, which wasn't done, would let an ionised one find lower sites and the glass close up further about it, and so raise its levels. A formation energy has the Fermi level at the conduction edge, counts O from ½O₂ and H from ½H₂ at rest, and has Kumagai and Oba's correction for a charge's images. A level (q/q′) is the Fermi level at which those charges tie. Levels are counted from the same method's conduction edge in the perfect cell, with its atoms at rest, so a negative one is in the gap and a positive one in the band. That edge is at Γ, from a 2×2×2 mesh. Electrons that spread over more than a quarter of the atoms are the band's, and give no value. Atoms' shares and charges, lengths and harmonic wavenumbers are r²SCAN's. A free energy adds the ideal gas and three modes for each atom that comes or goes, and no other change in the film's vibrations or edges. To see whether the glass itself had relaxed, each full shell's form was undone, with any missing O put back in the best of up to 25 holes. A form one hop away wasn't, and may include such a gain. It's the end of one of the lowest few hops, and others may end lower. In, Ga and Zn count as bonded to O within 2.65, 2.35 and 2.5 Å, and to H within 2.45, 2.2 and 2.25. A bond to O is broken or made if it passes that by 0.15 Å on both sides. Coordinates are in Å from the O, the vacant site, the H or the middle of two H.", "film's_making": "The film is modelled by 8 cubic, periodic and stoichiometric cells of 174 atoms, with no surface and no hydrogen of their own. A learned potential cooled each from a melt, at 10 K/ps from 1,900 to 700 K, at no pressure. r²SCAN relaxed the cells to zero pressure, though a cube keeps a shear stress of about 1 GPa, and aged them: it put a vacancy (neutral, and +2) or a proton at each O, or a hydride beside each metal atom, relaxed, undid that and relaxed again, and kept any form that was over 0.04 eV lower with no O–O or metal–metal bond. A wider search can still find lower ones. A sputtered or ALD film isn't made so, and its structure may differ.", "known_errors": "At 34 sites r²SCAN's search was repeated with twice the effort and another seed. Of their 60 forms, 49 kept their energy within 0.05 eV. Seven came out lower, by up to 0.4 eV (about 30% of r²SCAN's gap), and four higher, by up to 0.75. Forms in five compositions were relaxed again in cells eight times as large, in r²SCAN at the lower cutoff and with no new search. Some bare vacancies then gave their electrons to the band, and fell by 0.4 to 1.5 eV (30% of r²SCAN's gap or more), so the small cell can hold forms that a film wouldn't. They were all three neutral ones whose filled level lay within 0.3 eV of the conduction edge, three of 13 from there to 0.7, and seven of nine at +1 within 0.6, but none of 13 deeper forms. With electrons kept at the defect, 39 levels moved by 0.05 eV (root mean square; 4% of that gap), and 81 formation energies by 0.06, but 20 others, in which more than five atoms move over 0.5 Å, by 0.18 (15%). At the same structures, 16 r²SCAN levels differed in VASP by 0.04 eV, and 40 formation energies by 0.07 (root mean squares; 3 and 5% of the gap). From each method's conduction edge, 29 levels lay on average 0.57 eV higher in r²SCAN than in the RPA with G₀W₀'s edge, and 0.40 higher in HSE06 (19 and 14% of G₀W₀'s gap). DD-PBE0's and HISS's differed from the RPA's by 2 and 5% of it (root mean squares), though their gaps are 17% wider. Where the ionised vacancy barely stays at its site, how far it settles depends on the search. ", "lab_check": "We found no measured thermodynamic level or formation energy of this defect in an amorphous film, so those and their trends with composition are unchecked. In crystalline ZnO, each method makes the vacancy deep, with no stable +1 charge, as is observed. Its filled level's depth there was 32% (1.0 eV) less than its absorption peak's energy in HSE06, which misses our bar of 0.8 eV, and 9 to 11% less in DD-PBE0 and HISS. With no bar set, 53 neutral vacancies' filled levels in amorphous InGaZnO₄ were compared with the mean optical depths of states in two sorts of transistor, which were put down to vacancies only by comparison with DFT. On average HSE06's were 17 and 31% too shallow, DD-PBE0's 36 and 13% too deep, and HISS's within 15%. HSE06's gap of amorphous InGaZnO₄ is 21% under measured ones, and DD-PBE0's and HISS's are 8 to 9% over.", "cell": {"atoms": "In12 Ga48 Zn12 O102", "side_Å": 12.82, "film's_density_g/cm³": 5.53}, "site": "cell 2, site 164 (Ga3), an O that was chosen at random, apart from its cell's others", "that_O_in_the_perfect_film": {"its_metals_(and_how_many_O_each_has)": "Ga at 1.83 Å (4 O), Ga at 1.92 Å (4 O), Ga at 2.15 Å (5 O)", "Bader_charge_e": -1.33, "electron's_potential_energy_over_the_mean_at_O_eV": -0.16, "atoms_within_3.5_Å_xyz": "O 0.00 0.00 0.00; Ga -0.10 -1.56 -0.95; Ga -1.62 0.24 1.01; Ga 1.09 1.15 1.45; O -0.65 1.32 2.14; Ga 1.90 -1.63 1.32; O 0.61 -2.77 0.39; O 2.74 0.16 0.94; O -2.47 -1.42 1.13; O -1.77 -1.96 -1.55; O 1.59 2.59 0.42; O -2.88 1.07 -0.07; O 1.03 -0.82 2.79; Ga -2.03 2.08 -1.32; O -1.12 1.39 -2.72; Zn 0.79 1.21 -2.97; O 1.00 -2.33 -2.22; O -1.12 3.23 -0.24; O 2.42 0.10 -2.45"}, "cell's_gap_eV": {"r²SCAN": 1.83, "HSE06": 2.99, "DD-PBE0": 4.13, "HISS": 3.94, "HSE06, relaxed": 3.02}, "calculated_static_permittivity_in_the_correction": 11.9, "charges": [{"charge": "+2", "starting_structures": "30, of which 12 went to another place or bonding", "has_settled_at_another_O_site": {"its_metals_(and_how_many_O_each_has)": "Ga at 1.93 Å (5 O), In at 2.11 Å (6 O), In at 2.27 Å (6 O)", "Bader_charge_e": -1.3, "electron's_potential_energy_over_the_mean_at_O_eV": 1.07}, "from_the_chosen_site_Å": 5.59, "film's_change": {"furthest_move": "O by 3.22 Å", "move_over_0.5_Å": "2 O", "bonds_broken": "2 In–O, 3 Ga–O and 1 Zn–O", "bonds_made": "4 Ga–O and 1 Zn–O"}, "atoms_within_3.5_Å_xyz": "Ga -0.78 1.83 0.99; O -1.36 0.38 1.93; O 1.10 2.02 1.00; In 2.07 0.90 -1.10; O -1.44 1.98 -0.74; In -1.78 -1.53 1.15; O -0.95 -2.49 -0.48; O -2.97 -0.72 -0.58; Ga 2.28 0.79 2.01; O 0.68 2.06 -2.30; O 3.15 0.15 0.56; In -1.90 -1.75 -2.22", "formation_energy_eV": {"r²SCAN": 3.39, "HSE06": 3.56, "DD-PBE0": 4.53, "HISS": 4.49, "HSE06, relaxed": 3.62}, "of_which_the_images'_correction_in_r²SCAN_eV": 0.53, "formation_energy_at_the_chosen_site,_before_it_settles_eV": {"r²SCAN": 3.93, "HSE06": 4.17, "DD-PBE0": 5.2, "HISS": 5.3, "HSE06, relaxed": 4.22}}, {"charge": "+1", "starting_structures": "4, of which 1 gave electrons to the conduction band", "trapped_electrons": {"of_the_highest_filled_level": "Ga with 3 O has 42% (and gains 0.58 e)"}, "film's_change": {"furthest_move": "Ga by 1.03 Å", "move_over_0.5_Å": "1 Ga", "bonds_made": "1 Ga–O"}, "trapped_electrons'_Kohn–Sham_level_eV": {"r²SCAN": -1.11, "HSE06": -1.72, "DD-PBE0": -2.75, "HISS": -2.37, "HSE06, relaxed": -1.71}, "formation_energy_eV": {"r²SCAN": 4.65, "HSE06": 4.85, "DD-PBE0": 5.45, "HISS": 5.77, "HSE06, relaxed": 4.88}, "of_which_the_images'_correction_in_r²SCAN_eV": 0.1}, {"charge": "0", "starting_structures": "38, of which 8 gave electrons to the conduction band", "trapped_electrons": {"of_the_highest_filled_level": "Ga with 3 O has 22% (and gains 0.76 e), Ga with 3 O has 15% (and gains 0.46 e)", "closest_of_those_metals": "Ga–Ga at 2.52 Å, against 3.07 in the perfect film"}, "film's_change": {"furthest_move": "Ga by 0.39 Å"}, "atoms_within_3.5_Å_xyz": "Ga -1.44 0.04 0.72; Ga -0.23 -1.39 -0.97; O -0.54 1.13 1.93; Ga 1.24 1.32 1.57; O 2.62 0.17 0.92; O 0.62 -2.74 0.37; Ga 1.90 -1.63 1.34; O -2.83 1.05 -0.06; O -2.49 -1.50 1.08; O 1.06 -0.88 2.86; O 1.65 2.69 0.46; O -1.85 -2.04 -1.63; Ga -2.02 2.10 -1.31; O -1.10 1.39 -2.69; O 0.94 -2.22 -2.20; Zn 0.80 1.21 -3.01; O -1.08 3.24 -0.23; O 2.43 0.12 -2.46", "trapped_electrons'_Kohn–Sham_level_eV": {"r²SCAN": -1.52, "HSE06": -2.25, "DD-PBE0": -3.28, "HISS": -2.92, "HSE06, relaxed": -2.26}, "formation_energy_eV": {"r²SCAN": 4.03, "HSE06": 3.86, "DD-PBE0": 3.94, "HISS": 4.22, "HSE06, relaxed": 3.86}, "a_lower_form_one_hop_away": {"hop": "the vacancy moves", "barrier_in_r²SCAN_eV": 0.76, "formation_energy_eV": {"r²SCAN": 3.5, "HSE06": 3.28, "DD-PBE0": 3.34, "HISS": 3.56, "HSE06, relaxed": 3.26}}}], "level_(+2/0)_from_the_conduction_edge_eV": {"r²SCAN": 0.32, "HSE06": 0.15, "DD-PBE0": -0.3, "HISS": -0.13, "HSE06, relaxed": 0.12}, "that_level_with_the_lower_forms_one_hop_away_eV": {"r²SCAN": 0.06, "HSE06": -0.14, "DD-PBE0": -0.6, "HISS": -0.46, "HSE06, relaxed": -0.18}, "stable_charge_at_the_conduction_edge,_before_any_hop": {"r²SCAN": "+2", "HSE06": "+2", "DD-PBE0": "0", "HISS": "0", "HSE06, relaxed": "+2"}, "those_methods_agree_on_it": false, "levels_with_every_charge_at_the_chosen_site_eV": {"(+2/0)": {"r²SCAN": 0.05, "HSE06": -0.16, "DD-PBE0": -0.63, "HISS": -0.54, "HSE06, relaxed": -0.18}, "(+2/+1)": {"r²SCAN": 0.72, "HSE06": 0.68, "DD-PBE0": 0.24, "HISS": 0.47, "HSE06, relaxed": 0.66}, "(+1/0)": {"r²SCAN": -0.62, "HSE06": -0.99, "DD-PBE0": -1.51, "HISS": -1.56, "HSE06, relaxed": -1.03}}, "correlation_energy_U_there,_the_second_electron's_level_less_the_first's_eV": {"r²SCAN": -1.35, "HSE06": -1.68, "DD-PBE0": -1.75, "HISS": -2.02, "HSE06, relaxed": -1.69}, "notes": ["In HSE06 and relaxed HSE06, the other charge is the stable one after that hop."], "note_on_the_runs": "A run of rough relaxations has up to four, with the time of all and the steps of the longest.", "run_times": ["rough r²SCAN relaxations of a search, in our DFT code, 27 runs (173 to 174 atoms): 43 to 510 s each on 8 vCPUs (AMD EPYC).", "relaxations with a learned potential, and not DFT, 2 runs (173 atoms): 4 to 5 s each on one shared H100.", "rough r²SCAN relaxations of a search, in our DFT code, 12 runs (173 to 174 atoms): 84 to 1,164 s each on 4 vCPUs (AMD EPYC, Intel Xeon).", "r²SCAN relaxation and single point, in our DFT code, 5 runs (173 to 174 atoms): 163 to 1,931 s each on 8 vCPUs (AMD EPYC, Intel Xeon).", "single points in HSE06, DD-PBE0, HISS, with the search for lower states, in our DFT code, 5 runs (173 to 174 atoms): 40 to 133 s each on one H100.", "HSE06 relaxation and single point, in our DFT code, 5 runs (173 to 174 atoms): 22 to 61 s each on one H100.", "the molecule O₂ in each method, in our DFT code (2 atoms): 68 s on one H200.", "r²SCAN force constants by finite differences, in our DFT code (174 atoms): 613 s on 8 vCPUs (Intel Xeon).", "single points in r²SCAN, HSE06, DD-PBE0, HISS, with the search for lower states, in our DFT code (174 atoms): 160 s on one H100.", "single points in HSE06, with the search for lower states, in our DFT code (174 atoms): 41 s on one H100."]}